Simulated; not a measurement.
{"formula": "BiNiO4", "space_group": "I4_1md", "property": "band gap", "method": {"name": "HSE06, without phonons or spin–orbit coupling, but for the values that name the coupling", "program": "dft", "known_error": "In our tests on 44 magnetic insulators of 3d metals, HSE06 missed the measured gap, mostly an edge of absorption, by 0.7 eV on average, and was usually too wide."}, "notes": ["HSE06 can hold up moments and open a false gap in a compound that is really a metal, as many with one d electron or a mixed valence are.", "That is with the moments along c, and is only an estimate, since a magnet's band edges may be other states in the two methods.", "The remaining notes are on the crystal's structure and ground state.", "r²SCAN+U can choose the wrong magnetic order, or give one to a crystal that really has none."], "structure": {"cell": {"a": 6.758, "c": 6.168}, "sites": [["Bi", "4a", 0, 0, 0], ["Ni", "4a", 0, 0, 0.4934], ["O", "8b", 0, 0.3098, 0.5158], ["O", "8b", 0, 0.3132, 0.9797]], "relaxed_in": "r²SCAN+U (U = 2.4 eV on Ni)", "starting_structure": "a calculated one from the Alexandria database"}, "values": {"band_gap_eV": 1.0, "gap_type": "direct", "valence_top_at": "Γ", "conduction_bottom_at": "Γ", "least_direct_gap_eV": 1.0, "band_gap_with_spin_orbit_eV": 1.03, "sizes_of_the_largest_moments_within_atomic_spheres_μB": {"Ni": 1.07}}, "ground_state": {"method": "r²SCAN+U", "program": "dft", "energy_above_hull_meV_per_atom": 97, "band_gap_eV": 0.3, "band_gap_with_spin_orbit_eV": 0.33, "magnetic_order": "ferromagnetic"}, "notes_on_the_results": {"notes": ["Both edges belong to the majority spin.", "The gap with spin–orbit coupling is HSE06's, plus the 0.03 eV that the coupling adds to the gap in r²SCAN+U on this structure.", "The coupling changes the ground state's gap, and its direct gaps on average, by so little that the bands are taken not to be inverted by it."]}, "run_times": {"this_property": ["HSE06 single point with band energies, 2 runs (12 atoms, 45 k-points, spin-polarised): 45 s (bands at 5 k-points) and 51 s (bands at 3 k-points) on 16 vCPUs (AMD EPYC)."]}}